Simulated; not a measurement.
{"formula": "Rb2KInCl4", "space_group": "P2/m", "property": "band gap", "method": {"name": "HSE06, without phonons or spin–orbit coupling, but for the values that name the coupling", "program": "dft"}, "notes": ["Coordinates of k are in the reciprocal axes of the conventional cell."], "values": {"band_gap_eV": 4.11, "gap_type": "indirect", "valence_top_at": "zone-boundary point k = (0.5, 0.5, 0)", "conduction_bottom_at": "zone-boundary point k = (0.5, 0, 0)", "least_direct_gap_eV": 4.28, "least_direct_gap_at": "zone-boundary point k = (0.5, 0, 0)", "band_gap_with_spin_orbit_eV": 4.09}, "structure": {"cell": {"a": 7.817, "b": 4.539, "c": 7.893, "beta": 109.44}, "sites": [["Rb", "1a", 0, 0, 0], ["Rb", "1f", 0, 0.5, 0.5], ["K", "1e", 0.5, 0.5, 0], ["In", "1g", 0.5, 0, 0.5], ["Cl", "2m", 0.2617, 0, 0.7572], ["Cl", "2n", 0.2589, 0.5, 0.2486]], "relaxed_in": "r²SCAN+rVV10", "starting_structure": "a calculated one from the Alexandria database"}, "ground_state": {"method": "r²SCAN+rVV10", "program": "dft", "energy_above_hull_meV_per_atom": 56, "band_gap_eV": 3.51, "magnetic_order": "none"}, "notes_on_the_results": {"notes": ["The gap with spin–orbit coupling is HSE06's, less the 0.02 eV that the coupling takes from the gap in r²SCAN on this structure."], "on_the_method": {"known_error": "In our tests on ten ionic halides to which it gave 4 to 6 eV, HSE06 was 1.1 to 2.6 eV narrower than the measured band gap."}}, "run_times": {"this_property": ["HSE06 single point with band energies (8 atoms, 16 k-points, bands at 1 k-point): 7 s on 16 vCPUs (AMD EPYC).", "r²SCAN single point, 2 runs (8 atoms): 8 s (32 k-points) and 20 s (128 k-points) on 4 vCPUs (Intel Xeon).", "r²SCAN single point with band energies, 2 runs (8 atoms, 32 k-points): 8 s (bands at 19 k-points) and 14 s (bands at 94 k-points) on 4 vCPUs (Intel Xeon).", "r²SCAN+SOC single point with band energies (8 atoms, 32 k-points, with a search for the band edges over many further k-points): 4 s on 16 vCPUs (AMD EPYC).", "Together these used 6.3 vCPU-minutes.", "Of these, the runs added for a study of the band edges with spin–orbit coupling (methods run: r²SCAN, r²SCAN+SOC) used 4.4 vCPU-minutes.", "A calculation may also rest on runs that weren't added for it."]}}